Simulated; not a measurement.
{"formula": "BaHgBe2F8", "space_group": "C2/m", "property": "relaxed structure and formation energy", "method": {"name": "r²SCAN", "program": "dft", "known_error": "On oxides and halides in our tests, it missed measured formation enthalpies by 0.07 eV per atom and volumes by 1% on average. Its competing phases and elements may have used any of our builds. Put on one zero, their energies agreed within 0.13 meV per atom in nine of ten, but about one magnetic run in fifty ended in another state."}, "notes": ["The values with spin–orbit coupling rest on a further run, with no atom moved. All the others leave it out.", "The hull is built from a list of measured and predicted phases of these elements, in the same method. Most of those were relaxed by a learned potential and then loosely by DFT, which in a few left the potential's cell as it was.", "A label such as F1 counts that element's sites, in the structure's order.", "The formation energy is relative to bcc Ba, solid Hg, hcp Be and F₂ molecules.", "Our list of phases has no other structure of this formula, so none was compared.", "The gap of a halide in r²SCAN is typically 25 to 35% too narrow, by our tests.", "With spin–orbit coupling a gap in r²SCAN is usually too narrow, so it needn't be nearer the real one than the gap without."], "values": {"formation_energy_eV_per_atom": -3.199, "energy_above_hull_meV_per_atom": 51, "cohesive_energy_eV_per_atom": 4.63, "band_gap_eV": 4.19, "gap_is_direct": false, "least_direct_gap_eV": 4.47, "density_g_per_cm3": 4.91, "volume_Å3_per_atom": 14.32, "magnetic_order": "none", "formation_energy_with_spin_orbit_eV_per_atom": -3.194, "band_gap_with_spin_orbit_eV": 4.07, "least_direct_gap_with_spin_orbit_eV": 4.31, "dimensions_of_bonding": 3, "is_polar": false, "nearest_neighbours_Å": {"Be–F": 1.54, "Hg–F": 2.21, "Ba–F": 2.64}, "neighbours": {"Ba": "10 F (4 at 2.64, 2 at 2.69 and 4 at 3.10 Å)", "Hg": "6 F (2 at 2.21 and 4 at 2.37 Å) [HgF₆ octahedron, angles 72 to 108°]", "Be": "4 F (1 at 1.54, 2 at 1.55 and 1 at 1.56 Å) [BeF₄ tetrahedron, angles 106 to 120°]", "F1": "1 Be at 1.54 Å and 1 Hg at 2.21 Å", "F2": "1 Be at 1.56 Å and 3 Ba (1 at 2.69 and 2 at 3.10 Å)", "F3": "1 Be at 1.55 Å, 1 Hg at 2.37 Å and 1 Ba at 2.64 Å"}, "shortest_distances_of_other_pairs_Å": {"Hg–Be": 3.43, "Ba–Be": 3.52}, "lowest_mixture_of_other_formulas": [{"formula": "BaBeF4", "space_group": "Pnma", "share_of_atoms": 0.5, "formation_energy_eV_per_atom": -3.941, "structure_is_from": "the Materials Project"}, {"formula": "BeF2", "space_group": "P3_121", "share_of_atoms": 0.25, "formation_energy_eV_per_atom": -3.503, "structure_is_from": "the Materials Project"}, {"formula": "HgF2", "space_group": "Fm-3m", "share_of_atoms": 0.25, "formation_energy_eV_per_atom": -1.614, "structure_is_from": "the Materials Project"}], "energy_above_that_mixture_meV_per_atom": 51}, "structure": {"cell": {"a": 7.758, "b": 5.361, "c": 8.292, "beta": 94.96}, "sites": [["Ba", "2a", 0, 0, 0], ["Hg", "2c", 0, 0, 0.5], ["Be", "4i", 0.4007, 0, 0.7332], ["F", "4i", 0.2808, 0, 0.575], ["F", "4i", 0.3205, 0, 0.8997], ["F", "8j", -0.0138, 0.2617, 0.2684]], "relaxed_in": "r²SCAN", "before_relaxation": {"source": "a calculated one from the Alexandria database", "space_group": "C2/m", "cell": {"a": 8.106, "b": 5.495, "c": 8.366, "beta": 94.47}, "sites": [["Ba", "2a", 0, 0, 0], ["Hg", "2c", 0, 0, 0.5], ["Be", "4i", 0.3866, 0, 0.7352], ["F", "4i", 0.2679, 0, 0.5797], ["F", "4i", 0.3095, 0, 0.9018], ["F", "8j", 0.0047, 0.2643, 0.2684]]}}, "notes_on_the_results": {"notes": ["DFT reaches this structure both by itself and after a learned potential has taken the relaxation's first steps. No distortion of lower symmetry was looked for, except any that an order of spins or orbitals brings, so the crystal may be unstable against one.", "Through its 10 F, Ba shares edges with 6 Ba, 2 Hg and 4 Be, and corners with 2 Be. Through its 6 F, Hg shares edges with 2 Ba, and corners with 6 Be. Through its 4 F, Be shares edges with 2 Ba, and corners with 1 Ba and 3 Hg.", "No moments survive from a start with parallel spins.", "The band gap is indirect, from the zone-boundary point k = (0.5, 0.5, −0.5) to Γ. The least direct gap lies at Γ. Here k is in the reciprocal axes of the conventional cell."]}, "run_times": {"relaxation_and_ground_state": ["The learned potential PET-MAD, first guess at the structure, which DFT may not use (12 atoms): 11 s on 4 vCPUs (AMD EPYC).", "r²SCAN single point, 4 runs (12 atoms): from 7 s (48 k-points) to 32 s (256 k-points) on 4 vCPUs (Intel Xeon), summing to 86 s.", "r²SCAN relaxation, 2 runs (12 atoms): 20 s (32 k-points, 6 steps) and 25 s (63 k-points, 7 steps) on 4 vCPUs (Intel Xeon).", "r²SCAN single point with band energies (12 atoms, 63 k-points, bands at 106 k-points): 12 s on 16 vCPUs (Intel Xeon).", "r²SCAN single point with band energies (12 atoms, 63 k-points, bands at 27 k-points): 16 s on 4 vCPUs (Intel Xeon).", "r²SCAN+SOC single point with band energies, 2 runs (12 atoms, 48 k-points): 11 s (bands at 11 k-points) and 16 s (with a search for the band edges over many further k-points) on 16 vCPUs (Intel Xeon).", "Together these used 21 vCPU-minutes."]}}